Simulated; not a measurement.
{"formula": "Yb3Ag2Al7", "space_group": "R-3m", "property": "Bader charges", "method": {"name": "r²SCAN, with Bader's analysis of the density", "program": "our DFT code", "known_error": "In our tests on over 100 crystals, our DFT code's and VASP's mean charges of an element differed by 0.01 e in the median, and by about 0.3 e at most, in perchlorates, where our DFT code's match a calculation with all the electrons."}, "notes": ["Sites are numbered by element in the order of the structure's list, and are given only where an element's atoms differ by 0.05 e or more.", "A Bader charge is not an oxidation state: in a salt it's usually smaller, and in an alloy it also counts how the atoms share the space.", "Our own script averages the atoms' charges, and gives any maximum of the density on a bond between two like atoms of a non-metal or metalloid to those atoms.", "Electrons between the atoms, as in an electride, count as an atom's unless the density has a maximum there.", "The values leave out spin–orbit coupling.", "The remaining notes are on the crystal's structure and ground state.", "r²SCAN binds trivalent Yb too weakly, by about 0.6 eV for each Yb atom beyond its usual error, and divalent YbCl₂ by 0.4, in our tests against measurement. It also puts Yb's filled 4f levels too high, which narrows the gap of a compound of divalent Yb or closes it."], "caution": "The crystal's structure or ground state is in some doubt; see the notes after the results.", "structure": {"cell": {"a": 5.52, "c": 26.418}, "sites": [["Yb", "3a", 0, 0, 0], ["Yb", "6c", 0, 0, 0.1435], ["Ag", "6c", 0, 0, 0.3353], ["Al", "3b", 0, 0, 0.5], ["Al", "18h", 0.1636, 0.8364, 0.2505]], "relaxed_in": "r²SCAN", "starting_structure": "a calculated one from the Alexandria database"}, "values": {"mean_charges_e": {"Yb": 1.28, "Ag": -1.47, "Al": -0.13}, "charges_of_unlike_sites_e": {"Yb1": 1.41, "Yb2": 1.22, "Al1": -0.26, "Al2": -0.11}, "mean_basin_volumes_Å3": {"Yb": 17.2, "Ag": 24.7, "Al": 18.8}}, "ground_state": {"method": "r²SCAN", "program": "our DFT code", "energy_above_hull_meV_per_atom": 0, "magnetic_order": "none"}, "notes_on_the_results": {"notes": ["The remaining notes are on the crystal's structure and ground state.", "Spin–orbit coupling takes the ground state's density of states at the Fermi level from 0.63 to 1.36 per eV per atom. So large a change may come from a sharp peak, and is then unreliable."]}, "run_times": {"this_property": ["Our DFT code, r²SCAN single point with Bader charges (12 atoms, 500 k-points): 95 s on 4 vCPUs (Intel Xeon)."]}}